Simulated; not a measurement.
{"reaction": "[Fe(H₂O)₆]³⁺ + C₄H₄NO₂⁻ ⇌ [Fe(C₄H₅NO₂)(OH)(H₂O)₄]²⁺ + H₂O", "what": "Binding of C₄H₄NO₂⁻, to give Fe(III) with 1 × succinimidate, at a net charge of +2", "ligand": {"name": "succinimidate", "as_a_neutral_molecule": "C₄H₅NO₂", "SMILES_without_its_movable_protons,_and_with_its_donors_numbered": "[O:2]=C1CCC(=[O:3])[N-:1]1"}, "about": "An equilibrium in water at 25 °C and infinite dilution, of the sort that decides what wet etches, cleans and polishes dissolve and keep in solution. A complex here has one central atom, and is given in its lowest form found, with whatever number of bound waters that has. Ions and ligands are crossed to fill series, so many of these species would really precipitate, polymerise or react further, or form too slowly to be seen, and none of that is considered.", "series": ["Binding of C₄H₄NO₂⁻, to give M(III) with 1 × succinimidate, at a net charge of +2", "Binding of L, with a charge of −1, to give Fe(III) with 1 × L, at a net charge of +2", "Binding of C₄H₄NO₂⁻, to give Fe(III) with n × succinimidate, at a net charge of +3 − n"], "method": {"solvent": "There are two models of the water, both inside a continuum. The fuller one gives each solute 12 explicit outer waters, beyond any that are bound to its centre. The other has no outer waters. The continuum has no hydrogen bonds, and hydrates small or highly charged ions too weakly, so without outer waters a reaction that neutralises charge is often too favourable by many powers of ten.", "structures": "The learned potential OrbMol-v2, with a cheap continuum and corrections from DFT, searched the number of bound waters, the donors, the protons' places, the shape and the conformation. The lowest forms were then relaxed in B3LYP-D4 by PySCF, in C-PCM water with SMD's radii, with def2-SVP on H to F, def2-TZVP on heavier atoms (less the main groups' f functions), and diffuse functions on N, chalcogens and halogens. They were ranked by their free energy in ωB97M-V, the main method, less 8 kJ/mol for each bound water, which is our estimate of its gain from outer waters. The lowest was given outer waters, as were any close second and any likely form with one or two more bound waters, which may last only among outer ones. The lowest of those was then taken, by that method and the potential's vibrations, or by DFT's own where those were in doubt. It's used in every method. The model with no outer waters uses the form from which that cluster was begun, which needn't be its own lowest. Except under its clusters, a species is described below as it is with no outer waters.", "outer_waters": "The learned potential searched about 250 arrangements of the outer waters on that form, and B3LYP-D4 relaxed the whole of the likeliest cluster in which the solute keeps its protons and ligands. Its vibrations are from one-sided differences of DFT's forces, less the potential's estimate of their anharmonic error. A solute X has the chemical potential of X(H₂O)₁₂, less that of (H₂O)₁₂ at a twelfth of the liquid's concentration. One minimum so stands for the liquid's many arrangements. Bound waters may come off as it relaxes, which leaves more than 12 outer ones, and those further ones are subtracted at water's own chemical potential. The solute's conformation isn't searched again among the waters, so it may keep an inner hydrogen bond that they would really open. A free ligand, or an ion with only water's ligands, usually has the mean of two or three independent searches. Any CCSD(T) value with outer waters is ωB97M-V's, plus what CCSD(T) changes in the reaction without them, in which each proton is for this counted as H₃O⁺ less H₂O. There is none if a species has another form among the waters.", "free_energies": "All methods share the terms for nuclear motion: a rigid rotor with B3LYP-D4's unscaled harmonic vibrations, from differences of its forces, with Grimme's free-rotor entropy for modes under about 100 cm⁻¹. Small imaginary wavenumbers, which waters' nearly free turns often give, count as real. The terms include the spin's multiplicity and the symmetry number, which for a complex and its clusters is that of its donors on the nearest ideal polyhedron, halved if it's chiral and its ligand isn't. A linear complex has the whole molecule's, if that is larger. Other forms, conformers and orbital degeneracy aren't counted. Solutes are at 1 mol/L, and water is the pure liquid.", "stand_ins": "So it searched again, with a closed-shell element standing in for the centre, for the forms of [Fe(C₄H₅NO₂)(OH)(H₂O)₄]²⁺. DFT relaxed both results with the real element, and the second was taken if it was clearly lower or a new form.", "energies": "Final energies are single points by PySCF, in the def2-TZVPD basis with density fitting, in SMD's continuum of water at 25 °C, with SMD18's radii for Br and I and at least 2 Å for each metal. Elements past Kr have def2's scalar-relativistic core potentials, and there is no other relativity, no spin–orbit coupling and no counterpoise correction. The second continuum is C-PCM, with 1.2 times the van der Waals radii (1.32 Å for H, and at least 2.4 Å for metals) and no surface tensions. The values in a vacuum are on the same structures. There most ions with two or more negative charges don't bind their last electrons, which only the basis holds in. Open shells are unrestricted. Several fillings of the centre's open shell were tried where its levels lie close.", "water": "With outer waters, a water molecule's chemical potential is the step from (H₂O)₁₂ to (H₂O)₁₃, by the means of about 16 searches of each. Without them, it's that of one molecule in the continuum, at 55.34 mol/L.", "properties": "Charges, spins and Wiberg's bond orders are of ωB97M-V's orbitals in SMD, in intrinsic atomic orbitals that are built on the free atoms' Hartree–Fock orbitals. The frontier levels are that calculation's too, where the lowest empty one is often a diffuse state, and the dipole is about the centre of mass.", "tests": "Of 464 species that were searched again with twice the starts, 13 came out over 14 kJ/mol lower with outer waters, which is 2.5 powers of ten in a constant, and 13 as much higher. The largest fall was 25 kJ/mol. Of 925 searches of outer waters on ions that had several, 1 ended over 25 kJ/mol above their middle one, or the lower of two. Such a stray is left out, but wouldn't be noticed in a complex with a ligand, which nearly always has only one. In 189 reactions with no outer waters, ωB97M-V/def2-QZVPPD was 2.9 kJ/mol from the main method on average (4.2% of their free energies' mean size). In 189 reactions with no outer waters, ωB97M-V by Psi4 was 0.9 kJ/mol from the main method on average (1.3% of their free energies' mean size).", "runs": "The runs below include those on rival forms, whose warnings needn't apply to the forms that are used."}, "doubts": ["Some of these results are doubtful; see the notes after them."], "results": [{"model": "with 12 outer waters", "equation": "[Fe(H₂O)₆]³⁺ + C₄H₄NO₂⁻ ⇌ [Fe(C₄H₅NO₂)(OH)(H₂O)₄]²⁺ + H₂O", "known_error": "Against 553 binding constants that were measured, or follow from measured constants, ωB97M-V's values with 12 outer waters were 2.5 powers of ten off on average (50% of their mean size), with a mean error of +1.8. The other methods' average misses were: PBE0-D3(BJ) 3.3, r²SCAN-D4 2.9, CCSD(T) 2.5 (on 131). Between like-charged cases that differ only in the ion or the ligand, the 2741 changes were off by 67% of their measured mean size, and 92% of the 1754 of a power of ten or more had the right sign. Within one oxidation state, the 2708 changes were off by 67% of their measured mean size, and 92% of the 1736 of a power of ten or more had the right sign. The check of ωB97M-V, whose marks were 2 powers of ten, 50% and 85%, was missed. For the 270 with a ligand that we class, like this one, as binding by one donor, the mean error was +0.3, with a standard deviation of 1.9. For the 51 with this case's charges, the mean error was +0.3, with a standard deviation of 2.1. For the 19 with this ion, the mean error was +2.4, with a standard deviation of 4.2. Too few have this ligand to give an error for those.", "scatter": "Independent searches of one solute's outer waters scatter by about 6 kJ/mol, which here is a standard deviation of about 1.3 in the value.", "log₁₀ K of binding": {"ωB97M-V": 6.2, "PBE0-D3(BJ)": 6.4, "r²SCAN-D4": 7.0}, "agreement": "The 3 methods agree in sign, and span 0.8, or 13% of ωB97M-V's value. They share the structures and the model of the water, whose errors aren't in that spread."}, {"model": "with no outer waters", "equation": "[Fe(H₂O)₆]³⁺ + C₄H₄NO₂⁻ ⇌ [Fe(C₄H₅NO₂)(OH)(H₂O)₄]²⁺ + H₂O", "known_error": "Against 553 binding constants that were measured, or follow from measured constants, ωB97M-V's values with no outer waters were 9.3 powers of ten off on average (185% of their mean size), with a mean error of +9.3. The other methods' average misses were: PBE0-D3(BJ) 10.0, r²SCAN-D4 10.1, LC-ωPBE-D3(BJ) 10.4, CCSD(T) 9.1 (on 188). Between like-charged cases that differ only in the ion or the ligand, the 2741 changes were off by 121% of their measured mean size, and 93% of the 1754 of a power of ten or more had the right sign. Within one oxidation state, the 2708 changes were off by 120% of their measured mean size, and 93% of the 1736 of a power of ten or more had the right sign. The check of ωB97M-V, whose marks were 2 powers of ten, 50% and 85%, was missed. For the 270 with a ligand that we class, like this one, as binding by one donor, the mean error was +6.9, with a standard deviation of 5.1. For the 51 with this case's charges, the mean error was +10.5, with a standard deviation of 5.4. For the 19 with this ion, the mean error was +18.2, with a standard deviation of 9.7. Too few have this ligand to give an error for those.", "log₁₀ K of binding": {"ωB97M-V": 19.1, "PBE0-D3(BJ)": 19.8, "r²SCAN-D4": 20.7, "LC-ωPBE-D3(BJ)": 20.7}, "agreement": "The 4 methods agree in sign, and span 1.6, or 8% of ωB97M-V's value. They share the structures and the model of the water, whose errors aren't in that spread.", "in_another_continuum": {"ωB97M-V in C-PCM": 29.7}}], "free_energy's_parts_kJ_per_mol": {"ωB97M-V energy in a vacuum": -1438.5, "ωB97M-V SMD solvation": 1319.7, "B3LYP-D4 nuclear motion, with spin and symmetry": 9.7, "total with no outer waters": -109.1, "ωB97M-V change to the model with outer waters": 73.6, "total with 12 outer waters": -35.5}, "species": [{"species": "[Fe(H₂O)₆]³⁺", "spin": "sextet", "spins_tried": ["sextet"], "ωB97M-V_⟨S²⟩": 8.754, "coordination_number": 6, "shape": "octahedral", "bonds_to_the_centre": [{"donor": "H₂O", "B3LYP-D4_lengths_Å": [2.031, 2.032, 2.033, 2.034, 2.035, 2.036], "ωB97M-V_bond_orders": [0.27, 0.26, 0.27, 0.27, 0.27, 0.27]}], "ωB97M-V_charges_e": {"Fe": 2.03, "H₂O, on average": 0.16}, "ωB97M-V_spin_on_the_centre": 4.42, "most_positive_proton": {"on": "O", "ωB97M-V_charge_e": 0.46, "B3LYP-D4_bond_length_Å": 0.974}, "ωB97M-V_levels_eV": {"highest filled": -12.939, "lowest empty": -2.692}, "ωB97M-V_dipole_D": 3.85, "ωB97M-V_SMD_solvation_energy_kJ_per_mol": -1959.8, "B3LYP-D4_zero_point_energy_kJ_per_mol": 389.2, "symmetry_number": 24, "searched": {"relaxations by the learned potential": 264, "constitutions ranked by DFT": 7, "forms that DFT began to relax": 4}, "its_clusters_with_outer_waters": [{"hydrogen_bonds_given_to_the_outer_waters": 12, "hydrogen_bonds_taken_from_them": 2, "ωB97M-V_charge_on_them_e": 1.03, "B3LYP-D4_bonds_to_the_centre_Å": {"H₂O": [2.023, 2.024, 2.038, 2.044, 2.055, 2.057]}, "ωB97M-V_chemical_potential_less_that_with_no_outer_waters_kJ_per_mol": -102.1}, {"hydrogen_bonds_given_to_the_outer_waters": 12, "hydrogen_bonds_taken_from_them": 1, "ωB97M-V_charge_on_them_e": 1.04, "B3LYP-D4_bonds_to_the_centre_Å": {"H₂O": [2.01, 2.022, 2.025, 2.03, 2.066, 2.083]}, "ωB97M-V_chemical_potential_less_that_with_no_outer_waters_kJ_per_mol": -101.3}, {"hydrogen_bonds_given_to_the_outer_waters": 12, "hydrogen_bonds_taken_from_them": 1, "ωB97M-V_charge_on_them_e": 1.06, "B3LYP-D4_bonds_to_the_centre_Å": {"H₂O": [2.021, 2.022, 2.025, 2.046, 2.066, 2.074]}, "ωB97M-V_chemical_potential_less_that_with_no_outer_waters_kJ_per_mol": -102.6}]}, {"species": "C₄H₄NO₂⁻", "spin": "singlet", "ωB97M-V_most_negative_donor's_charge_e": -0.7, "ωB97M-V_levels_eV": {"highest filled": -9.296, "lowest empty": 1.234}, "ωB97M-V_dipole_D": 8.16, "ωB97M-V_SMD_solvation_energy_kJ_per_mol": -280.3, "B3LYP-D4_zero_point_energy_kJ_per_mol": 205.7, "symmetry_number": 2, "searched": {"relaxations by the learned potential": 132, "constitutions ranked by DFT": 1, "forms that DFT began to relax": 1}, "its_clusters_with_outer_waters": [{"hydrogen_bonds_given_to_the_outer_waters": 0, "hydrogen_bonds_taken_from_them": 6, "ωB97M-V_charge_on_them_e": -0.41, "ωB97M-V_chemical_potential_less_that_with_no_outer_waters_kJ_per_mol": -4.5}, {"hydrogen_bonds_given_to_the_outer_waters": 0, "hydrogen_bonds_taken_from_them": 6, "ωB97M-V_charge_on_them_e": -0.41, "ωB97M-V_chemical_potential_less_that_with_no_outer_waters_kJ_per_mol": -7.5}, {"hydrogen_bonds_given_to_the_outer_waters": 0, "hydrogen_bonds_taken_from_them": 6, "ωB97M-V_charge_on_them_e": -0.41, "ωB97M-V_chemical_potential_less_that_with_no_outer_waters_kJ_per_mol": -3.2}]}, {"species": "[Fe(C₄H₅NO₂)(OH)(H₂O)₄]²⁺", "spin": "sextet", "spins_tried": ["sextet"], "ωB97M-V_⟨S²⟩": 8.756, "coordination_number": 6, "shape": "octahedral", "opposite_each_other": ["H₂O and H₂O", "H₂O and OH", "H₂O and carbonyl O of C₄H₅NO₂"], "bonds_to_the_centre": [{"donor": "carbonyl O of C₄H₅NO₂", "B3LYP-D4_lengths_Å": [2.053], "ωB97M-V_bond_orders": [0.24]}, {"donor": "OH", "B3LYP-D4_lengths_Å": [1.839], "ωB97M-V_bond_orders": [0.67]}, {"donor": "H₂O", "B3LYP-D4_lengths_Å": [2.086, 2.092, 2.107, 2.141], "ωB97M-V_bond_orders": [0.22, 0.22, 0.21, 0.17]}], "ωB97M-V_charges_e": {"Fe": 1.92, "C₄H₅NO₂": 0.12, "H₂O, on average": 0.12, "OH": -0.53}, "ωB97M-V_spin_on_the_centre": 4.32, "the_ligands'_movable_protons_are_on": {"amide N": 1}, "most_positive_proton": {"on": "O", "ωB97M-V_charge_e": 0.449, "B3LYP-D4_bond_length_Å": 0.972}, "ωB97M-V_levels_eV": {"highest filled": -10.787, "lowest empty": -1.666}, "ωB97M-V_dipole_D": 19.33, "ωB97M-V_SMD_solvation_energy_kJ_per_mol": -889.7, "B3LYP-D4_zero_point_energy_kJ_per_mol": 535.0, "symmetry_number": 1, "searched": {"relaxations by the learned potential": 660, "constitutions ranked by DFT": 80, "forms that DFT began to relax": 18}, "B3LYP-D4_harmonic_wavenumbers_cm⁻¹": "18 42 56 79 92 104 105 115 122 129 139 145 152 167 173 181 189 201 213 216 285 316 344 357 399 408 427 433 438 545 551 571 573 612 616 628 632 645 660 672 817 823 871 952 1010 1012 1156 1188 1221 1269 1312 1375 1387 1395 1436 1566 1571 1574 1578 1665 1806 3078 3083 3129 3138 3336 3726 3728 3731 3739 3783 3804 3806 3811 3816", "B3LYP-D4_atoms_Å": "Fe 0.000 0.000 0.000; O 1.984 -0.045 -0.524; C 3.027 -0.092 0.157; C 4.422 -0.109 -0.397; C 5.319 -0.169 0.846; C 4.361 -0.183 2.019; O 4.613 -0.227 3.205; N 3.061 -0.135 1.505; H 4.524 -0.980 -1.063; H 4.568 0.793 -1.011; H 5.985 0.702 0.947; H 5.944 -1.072 0.892; O -2.102 0.067 0.127; O -0.006 2.084 -0.096; O -0.296 0.127 -2.117; O 0.309 -0.096 1.811; O -0.188 -2.067 -0.263; H 2.193 -0.133 2.066; H -2.538 0.826 -0.299; H -2.579 -0.726 -0.175; H -0.297 2.569 0.695; H -0.438 2.502 -0.860; H -1.095 -0.288 -2.484; H 0.444 -0.162 -2.678; H -0.418 -0.071 2.454; H 0.259 -2.625 0.397; H 0.051 -2.424 -1.136", "its_clusters_with_outer_waters": [{"hydrogen_bonds_given_to_the_outer_waters": 9, "hydrogen_bonds_taken_from_them": 4, "ωB97M-V_charge_on_them_e": 0.58, "B3LYP-D4_bonds_to_the_centre_Å": {"carbonyl O of C₄H₅NO₂": [2.166], "OH": [1.866], "H₂O": [2.023, 2.058, 2.082, 2.161]}, "ωB97M-V_chemical_potential_less_that_with_no_outer_waters_kJ_per_mol": -42.5}], "the_first_cluster's_B3LYP-D4_atoms_Å": "Fe 0.000 0.000 0.000; O 2.112 0.388 -0.284; C 3.036 -0.048 0.422; C 4.501 -0.013 0.087; C 5.176 -0.705 1.280; C 4.037 -1.081 2.201; O 4.092 -1.666 3.271; N 2.853 -0.649 1.624; H 4.655 -0.531 -0.872; H 4.808 1.035 -0.051; H 5.872 -0.052 1.829; H 5.725 -1.618 1.005; O -2.033 -0.321 -0.006; O -0.269 2.062 0.111; O -0.161 0.236 -2.142; O 0.219 -0.217 1.841; O 0.412 -1.938 -0.407; H 1.904 -0.714 2.043; H -2.613 0.435 -0.324; H -2.354 -1.184 -0.415; H -0.930 2.317 0.812; H -0.609 2.464 -0.726; H -0.675 -0.507 -2.564; H 0.721 0.226 -2.596; H -0.587 -0.219 2.393; H 0.645 -2.580 0.318; H 0.805 -2.240 -1.275; O 0.836 -3.701 1.530; H 1.460 -4.414 1.327; H 1.097 -3.358 2.426; O -1.380 -1.904 -3.213; H -1.935 -2.264 -2.475; H -1.961 -1.828 -3.985; O -2.465 0.016 2.733; H -2.558 -0.296 1.807; H -3.148 -0.440 3.247; O 1.293 -2.620 -2.821; H 1.773 -1.801 -3.060; H 0.388 -2.483 -3.176; O -3.473 1.816 -0.628; H -2.896 2.237 -1.301; H -3.231 2.265 0.210; O 1.588 -2.782 3.973; H 1.012 -2.061 4.270; H 2.469 -2.366 3.851; O -1.404 2.666 -2.300; H -1.162 3.313 -2.978; H -0.972 1.816 -2.545; O -1.777 -4.385 0.849; H -2.328 -4.403 1.646; H -0.873 -4.153 1.166; O -2.762 -2.634 -1.003; H -3.739 -2.768 -1.055; H -2.414 -3.295 -0.351; O -2.265 2.589 1.822; H -2.286 3.321 2.457; H -2.407 1.760 2.338; O 2.346 0.004 -3.127; H 2.724 0.339 -2.295; H 2.737 0.535 -3.837; O -5.486 -2.958 -1.128; H -5.817 -3.138 -2.023; H -5.953 -2.152 -0.854"}], "notes_on_the_results": {"doubts": ["C₄H₄NO₂⁻: In a cluster with outer waters: It has an imaginary wavenumber of 110i cm⁻¹, which was counted as real, so it may not be a minimum."]}, "run_times": ["a search by a learned potential (OrbMol-v2, with a cheap continuum), with single points by B3LYP-D4 in C-PCM water in PySCF, 3 runs (3 to 22 atoms): 18 to 140 s each on 8 vCPUs (AMD EPYC, Intel Xeon).", "relaxation of the likeliest forms by B3LYP-D4 in C-PCM water, in PySCF (22 atoms): 554 s on 8 vCPUs (AMD EPYC).", "a search by a learned potential (OrbMol-v2, with a cheap continuum), with single points and forces by B3LYP-D4 in C-PCM water in PySCF (22 atoms): 166 s on 8 vCPUs (AMD EPYC).", "relaxation of the likeliest forms by B3LYP-D4 in C-PCM water, in PySCF, 2 runs (3 to 11 atoms): 17 to 37 s each on 4 vCPUs (AMD EPYC).", "vibrations by B3LYP-D4 in C-PCM water, in PySCF, 2 runs (3 to 11 atoms): 5 to 181 s each on 4 vCPUs (AMD EPYC).", "def2-TZVPD single points in PySCF, in four functionals in SMD water, and in ωB97M-V also in C-PCM and a vacuum, 5 runs (3 to 22 atoms): 11 to 854 s each on 4 vCPUs (AMD EPYC).", "vibrations by B3LYP-D4 in C-PCM water, in PySCF, 2 runs (19 to 27 atoms): 302 to 1,702 s each on 16 vCPUs (AMD EPYC, Intel Xeon).", "a search of outer waters by a learned potential (OrbMol-v2, with a cheap continuum), 7 runs (47 to 63 atoms): 652 to 1,290 s each on 32 vCPUs (AMD EPYC, Intel Xeon).", "relaxation with outer waters by B3LYP-D4 in C-PCM water, in PySCF, 6 runs (47 to 55 atoms): 561 to 1,444 s each on 16 vCPUs (AMD EPYC, Intel Xeon).", "vibrations with outer waters by B3LYP-D4 in C-PCM water, in PySCF, 17 runs (47 to 63 atoms): 1,480 to 4,517 s each on 32 vCPUs (AMD EPYC, Intel Xeon).", "def2-TZVPD single points in PySCF, in three functionals in SMD water, 6 runs (47 to 55 atoms): 694 to 1,897 s each on 16 vCPUs (AMD EPYC, Intel Xeon).", "a search by a learned potential (OrbMol-v2, with a cheap continuum), with single points and forces by B3LYP-D4 in C-PCM water in PySCF, 2 runs (30 atoms): 700 to 1,187 s each on 16 vCPUs (AMD EPYC, Intel Xeon).", "relaxation of the likeliest forms by B3LYP-D4 in C-PCM water, in PySCF, 2 runs (27 to 30 atoms): 1,302 to 1,716 s each on 16 vCPUs (AMD EPYC, Intel Xeon).", "a search by a learned potential (OrbMol-v2, with a cheap continuum and a closed-shell stand-in for the centre), with single points and forces by B3LYP-D4 in C-PCM water in PySCF (27 atoms): 975 s on 16 vCPUs (AMD EPYC).", "def2-TZVPD single points in PySCF, in four functionals in SMD water, and in ωB97M-V also in C-PCM and a vacuum, 4 runs (27 to 30 atoms): 1,012 to 1,665 s each on 8 vCPUs (AMD EPYC, Intel Xeon).", "relaxation with outer waters by B3LYP-D4 in C-PCM water, in PySCF (63 atoms): 1,332 s on 32 vCPUs (AMD EPYC).", "def2-TZVPD single points in PySCF, in three functionals in SMD water (63 atoms): 1,647 s on 32 vCPUs (AMD EPYC)."]}